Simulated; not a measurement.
{"formula": "Ba2Pd5Ge3", "space_group": "Ibam", "property": "Bader charges", "method": {"name": "r²SCAN, with Bader's analysis of the density", "program": "our DFT code", "known_error": "In our tests on over 100 crystals, our DFT code's and VASP's mean charges of an element differed by 0.01 e in the median, and by about 0.3 e at most, in perchlorates, where our DFT code's match a calculation with all the electrons."}, "notes": ["Sites are numbered by element in the order of the structure's list, and are given only where an element's atoms differ by 0.05 e or more.", "A Bader charge is not an oxidation state: in a salt it's usually smaller, and in an alloy it also counts how the atoms share the space.", "Our own script averages the atoms' charges, and gives any maximum of the density on a bond between two like atoms of a non-metal or metalloid to those atoms.", "Electrons between the atoms, as in an electride, count as an atom's unless the density has a maximum there."], "structure": {"cell": {"a": 10.133, "b": 12.912, "c": 6.466}, "sites": [["Ba", "8j", 0.2482, 0.3679, 0], ["Pd", "4a", 0, 0, 0.25], ["Pd", "8g", 0, 0.2355, 0.25], ["Pd", "8j", 0.1272, 0.6122, 0], ["Ge", "4b", 0.5, 0, 0.25], ["Ge", "8j", 0.1164, 0.1212, 0]], "relaxed_in": "r²SCAN", "starting_structure": "a calculated one from the Alexandria database"}, "values": {"mean_charges_e": {"Ba": 1.29, "Pd": -0.56, "Ge": 0.07}, "charges_of_unlike_sites_e": {"Pd1": -0.52, "Pd2": -0.51, "Pd3": -0.63, "Ge1": 0.13, "Ge2": 0.04}, "mean_basin_volumes_Å3": {"Ba": 24.4, "Pd": 21.5, "Ge": 18.4}}, "ground_state": {"method": "r²SCAN", "program": "our DFT code", "energy_above_hull_meV_per_atom": 62, "magnetic_order": "none"}, "run_times": {"this_property": ["Our DFT code, r²SCAN single point with Bader charges (20 atoms, 256 k-points): 34 s on 16 vCPUs (Intel Xeon)."]}}